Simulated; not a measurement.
{"reaction": "SiMe3(OMe) + H2O → SiMe3(OH) + MeOH", "what": "Exchange of OMe in methoxytrimethylsilane with H2O, in the gas", "ligands": {"Me": "methyl", "OMe": "methoxo", "OH": "hydroxo"}, "about": "Each species is calculated as one uncharged molecule in vacuum, in its lowest form found, whatever its form in a real solid, liquid or vapour. Molecules are chosen to fill series, and some have never been made.", "series": ["Exchange of X in SiMe3X with H2O, in the gas", "Exchange of OMe in SiMe3(OMe) with a co-reactant, in the gas"], "method": {"program": "The DFT code, in Gaussian basis sets, with all electrons and scalar relativity (X2C).", "structures": "Shapes, conformers and spins were searched with the learned potential OrbMol-v2. The lowest few of each spin were then relaxed in PBE0-D3(BJ), which also gave the harmonic vibrations. That used x2c-TZVPPall on C and H, and the energies' basis on other atoms.", "energies": "Single points on those structures, each with a search for lower electronic states, in x2c-TZVPPall (quadruple zeta from K on) with added diffuse functions, and with no counterpoise correction. Open shells are unrestricted, and so is a singlet where that lowers it. Each species has the spin that is lowest in ωB97M-V, which is the main method. ωB97M(2) is a double hybrid.", "CCSD(T)": "On restricted Hartree–Fock orbitals, in x2c-TZVPPall, plus MP2's change on going to x2c-QZVPPall with added diffuse functions. Hf to Hg instead have cc-pwCVTZ-PP and cc-pwCVQZ-PP, with core potentials. The valence is correlated, with any shells just under it, and the rest is frozen. It isn't extrapolated to a complete basis.", "thermal_terms": "An ideal gas at 1 bar, of rigid rotors with PBE0-D3(BJ)'s unscaled harmonic vibrations. The entropy of modes under about 100 cm⁻¹ is damped by Grimme's formula. Only one conformer counts, so entropies and free energies of floppy molecules are rough. All the methods share these terms, and the spin–orbit shift.", "charges_and_bond_orders": "Intrinsic charges and spin populations come from the DFT code's own form of intrinsic atomic orbitals, and bond orders are Wiberg–Mayer indices in similar orbitals.", "spin_orbit_coupling": "Only degenerate radicals' first-order lowering is counted, from their PBE0 orbitals, or for a free atom from the DFT code's built-in PBE atom."}, "check_against_measurements": "This reaction counts as unchecked, as the check had too few cases like it. On 30 measured exchange enthalpies (nearly all the mean, per ligand, of replacing all of a centre's halides, methyls or hydrides with HF or water), ωB97M-V is off by a mean of 5 kJ/mol (11%), and passes the marks that were set beforehand.", "check_of_the_search": "Of 139 random reactions that were searched again, with 2.5 times the effort and other random starts, 0 of 263 species and 2 of 32 saddles came out over 4 kJ/mol lower. The largest fall in a barrier was 41 kJ/mol (13%). The reaction enthalpies moved by a mean of 0.1 kJ/mol (0.04%). That leaves out 1 whose repeat hadn't ended.", "products_less_reactants": {"enthalpy_at_298_K_kJ_per_mol": {"ωB97M-V": 4.5, "PBE0-D3(BJ)": 3.9, "r²SCAN-D4": 3.5, "ωB97M(2)": 4.7, "CCSD(T)": 5.8}, "agreement": "The 5 values leave its sign open, as at least one is within 4 kJ/mol of zero. They span 2 kJ/mol, or 50% of ωB97M-V's.", "its_parts_kJ_per_mol": {"ωB97M-V electronic energy": 3.6, "spin–orbit shift": 0.0, "PBE0-D3(BJ) zero-point energy": 3.8, "heating to 298 K": -2.8}, "PBE0-D3(BJ)_entropy_at_298_K_J_per_mol_K": 15, "ωB97M-V_Gibbs_energy_at_1_bar_kJ_per_mol": {"298 K": 0, "500 K": -4, "700 K": -9}, "D3(BJ)_dispersion's_part_of_PBE0's_value_kJ_per_mol": 4.4}, "barrier": {"path": "One step, in the reactant's spin, in which one molecule of the co-reactant binds to the centre, and passes a hydrogen to the leaving ligand's donor atom. No other mechanism was searched, and one may be faster. Any complex of the two reactants isn't calculated here. Where a Lewis acid meets a base such as NH3 or H2O, the barrier from their complex can be higher by 100 kJ/mol or more.", "search": "It's the lowest found in 16 tries with the learned potential OrbMol-v2, refined in PBE0-D3(BJ). Only the potential's own saddle, which lies close by, was followed downhill to both sides.", "check_against_measurements": "This kind of step is unchecked, as the check had no such case. A check on 9 measured activation energies (of β-hydride elimination from alkyls of B, Al and Ga, and of the decay of SiH4, Si2H6 and GeH4) missed its marks, as only 5 gave a saddle in PBE0. With ωB97M-V added for such saddles, 9 of the same cases give one, and ωB97M-V is off by a mean of 10 kJ/mol (6.3%), and most on Si2H6, whose saddle lies under its products. Its changes between like molecules are 83% off, and too few are clear for a verdict.", "from_the_separate_reactants_to_the_saddle_without_tunnelling": {"enthalpy_at_298_K_kJ_per_mol": {"ωB97M-V": 120.3, "PBE0-D3(BJ)": 116.8, "r²SCAN-D4": 112.6, "ωB97M(2)": 124.4, "CCSD(T)": 125.6}, "agreement": "The 5 values agree on its sign. They span 13 kJ/mol, or 11% of ωB97M-V's.", "its_parts_kJ_per_mol": {"ωB97M-V electronic energy": 123.2, "spin–orbit shift": 0.0, "PBE0-D3(BJ) zero-point energy": 3.7, "heating to 298 K": -6.5}, "PBE0-D3(BJ)_entropy_at_298_K_J_per_mol_K": -160, "ωB97M-V_Gibbs_energy_at_1_bar_kJ_per_mol": {"298 K": 168, "500 K": 201, "700 K": 234}, "D3(BJ)_dispersion's_part_of_PBE0's_value_kJ_per_mol": -9.0}, "saddle_in_PBE0-D3(BJ)": {"imaginary_wavenumber_cm⁻¹": 525, "breaking": [{"bond": "O–H", "length_Å": 1.339, "order": 0.3}, {"bond": "Si–O", "length_Å": 1.918, "order": 0.44}], "forming": [{"bond": "O–H", "length_Å": 1.082, "order": 0.52}, {"bond": "Si–O", "length_Å": 1.942, "order": 0.42}], "moving_hydrogen's_intrinsic_charge_e": 0.39, "centre's_intrinsic_charge_e": 1.37, "atoms_Å": "Si 0.000 0.000 0.000; C 1.675 -0.222 -0.892; H 2.380 -0.828 -0.317; H 2.128 0.764 -1.029; H 1.582 -0.667 -1.886; C 0.598 0.925 1.529; H 0.960 0.210 2.275; H -0.190 1.522 1.992; H 1.435 1.581 1.286; C -0.993 0.919 -1.296; H -1.758 1.547 -0.839; H -1.514 0.205 -1.942; H -0.349 1.527 -1.933; C -0.197 -2.754 -1.145; O -0.225 -1.904 -0.015; H -0.830 -2.371 -1.949; H -0.545 -3.744 -0.851; H 0.829 -2.829 -1.502; O -1.642 -0.487 0.915; H -1.152 -1.658 0.488; H -1.631 -0.334 1.859"}}, "rates": {"method": "Transition-state theory for this one path, with no tunnelling or recrossing, for a free precursor molecule in 100 Pa of the co-reactant. It's capped where the step or its reverse would outrun the collisions of hard spheres 5 Å across. Where the two bind by over about 90 kJ/mol, most of the precursor can be held as their complex, and reacts more slowly than this. It's the forward rate alone, in the high-pressure limit, so a small molecule at a reactor's pressure can be far slower, and a surface far faster. The rates aren't checked against measurements, and an error of 10 kJ/mol changes one 8-fold at 300 °C. The methods share their entropies, whose error can be tenfold too, and isn't in the spread.", "200 °C": {"log10_of_the_rate_per_s": {"ωB97M-V": -11.7, "PBE0-D3(BJ)": -11.3, "r²SCAN-D4": -10.9, "ωB97M(2)": -12.2, "CCSD(T)": -12.3}, "spread_across_methods_in_powers_of_ten": 1.4, "in_ωB97M-V": {"set_by": "the saddle", "ΔH_kJ_per_mol": 120, "log10_of_the_prefactor_of_exp(−ΔH/RT)_per_s": 1.5}}, "300 °C": {"log10_of_the_rate_per_s": {"ωB97M-V": -9.4, "PBE0-D3(BJ)": -9.0, "r²SCAN-D4": -8.7, "ωB97M(2)": -9.7, "CCSD(T)": -9.8}, "spread_across_methods_in_powers_of_ten": 1.2, "in_ωB97M-V": {"set_by": "the saddle", "ΔH_kJ_per_mol": 120, "log10_of_the_prefactor_of_exp(−ΔH/RT)_per_s": 1.6}}, "400 °C": {"log10_of_the_rate_per_s": {"ωB97M-V": -7.7, "PBE0-D3(BJ)": -7.4, "r²SCAN-D4": -7.1, "ωB97M(2)": -8.0, "CCSD(T)": -8.1}, "spread_across_methods_in_powers_of_ten": 1.0, "in_ωB97M-V": {"set_by": "the saddle", "ΔH_kJ_per_mol": 121, "log10_of_the_prefactor_of_exp(−ΔH/RT)_per_s": 1.7}}}, "species": [{"species": "SiMe3(OMe)", "name": "methoxytrimethylsilane", "formula": "C4H12OSi", "spin": "singlet", "starts_relaxed": {"by the learned potential": 24, "by DFT, until clearly higher": 1}, "in_PBE0-D3(BJ)": {"bonds_to_the_centre": [{"ligand": "Me", "count": 2, "distances_Å": {"Si–C": 1.871}, "bond_order": 0.85, "relaxed_force_constant_N_per_m": 284, "ligand's_intrinsic_charge_e": -0.32}, {"ligand": "Me", "count": 1, "distances_Å": {"Si–C": 1.861}, "bond_order": 0.89, "relaxed_force_constant_N_per_m": 298, "ligand's_intrinsic_charge_e": -0.3}, {"ligand": "OMe", "count": 1, "distances_Å": {"Si–O": 1.656}, "bond_order": 0.77, "relaxed_force_constant_N_per_m": 433, "ligand's_intrinsic_charge_e": -0.47}], "angles_degrees": {"C–Si–C": [109, 111], "C–Si–O": [105, 110]}, "centre's_charge_e": {"intrinsic": 1.39, "Bader": 2.96}, "dipole_moment_D": 1.01, "highest_filled_level_eV": -7.61, "orbital_gap_eV": 7.37, "zero_point_energy_kJ_per_mol": 401.6, "entropy_at_298_K_J_per_mol_K": 405, "strongest_harmonic_infrared_bands_[cm⁻¹,km/mol]": [[860, 217], [887, 164], [1150, 191], [1214, 81], [1273, 102]], "atoms_Å": "Si 0.000 0.000 0.000; C 1.612 0.028 -0.948; H 2.396 -0.507 -0.406; H 1.951 1.056 -1.100; H 1.510 -0.431 -1.934; C 0.201 0.757 1.688; H 0.955 0.220 2.266; H -0.738 0.722 2.243; H 0.512 1.802 1.614; C -1.314 0.892 -0.988; H -2.275 0.872 -0.471; H -1.452 0.443 -1.975; H -1.037 1.938 -1.142; C -0.726 -2.484 -0.745; O -0.466 -1.564 0.281; H -1.550 -2.156 -1.389; H -1.007 -3.437 -0.294; H 0.155 -2.653 -1.375"}}, {"species": "H2O", "name": "water", "formula": "H2O", "smiles": "O", "spin": "singlet"}, {"species": "SiMe3(OH)", "name": "hydroxytrimethylsilane", "formula": "C3H10OSi", "spin": "singlet", "starts_relaxed": {"by the learned potential": 24, "by DFT, until clearly higher": 1}, "in_PBE0-D3(BJ)": {"bonds_to_the_centre": [{"ligand": "Me", "count": 3, "distances_Å": {"Si–C": 1.87}, "bond_order": 0.85, "relaxed_force_constant_N_per_m": 286, "ligand's_intrinsic_charge_e": -0.32}, {"ligand": "OH", "count": 1, "distances_Å": {"Si–O": 1.661}, "bond_order": 0.79, "relaxed_force_constant_N_per_m": 433, "ligand's_intrinsic_charge_e": -0.47}], "angles_degrees": {"C–Si–C": [109, 111], "C–Si–O": [105, 110]}, "centre's_charge_e": {"intrinsic": 1.41, "Bader": 2.97}, "dipole_moment_D": 1.3, "highest_filled_level_eV": -7.99, "orbital_gap_eV": 7.66, "zero_point_energy_kJ_per_mol": 326.9, "entropy_at_298_K_J_per_mol_K": 370, "strongest_harmonic_infrared_bands_[cm⁻¹,km/mol]": [[743, 62], [858, 114], [888, 249], [929, 90], [1275, 119]], "atoms_Å": "Si 0.000 0.000 0.000; C 1.639 -0.864 0.254; H 2.250 -0.335 0.989; H 1.491 -1.885 0.611; H 2.212 -0.913 -0.675; C -0.991 0.028 1.575; H -0.461 0.569 2.361; H -1.182 -0.986 1.931; H -1.954 0.517 1.418; C 0.304 1.733 -0.632; H -0.638 2.258 -0.802; H 0.889 2.314 0.086; H 0.858 1.723 -1.574; O -0.938 -0.849 -1.076; H -0.595 -0.974 -1.959"}}, {"species": "MeOH", "name": "methanol", "formula": "CH4O", "smiles": "CO", "spin": "singlet"}], "run_times": ["search over shapes, conformers and spins, with the learned potential OrbMol-v2, 4 runs (3 to 18 atoms): 13 to 42 s each on 4 vCPUs (AMD EPYC).", "PBE0-D3(BJ) relaxations and vibrations, in the DFT code (18 atoms): 28 s on 8 vCPUs (AMD EPYC).", "single points in four functionals, with PBE0's charges and bond orders, in the DFT code, 2 runs (18 to 21 atoms): 45 to 51 s each on 8 vCPUs (AMD EPYC).", "PBE0-D3(BJ) relaxations and vibrations, in the DFT code, 3 runs (3 to 15 atoms): 7 to 35 s each on 4 vCPUs (AMD EPYC).", "single points in four functionals, with PBE0's charges and bond orders, in the DFT code, 3 runs (3 to 15 atoms): 13 to 58 s each on 4 vCPUs (AMD EPYC).", "CCSD(T) in a triple-zeta basis, and MP2 in a quadruple-zeta one, in the DFT code, 3 runs (15 to 21 atoms): 36 to 188 s each on 16 vCPUs (AMD EPYC).", "CCSD(T) in a triple-zeta basis, and MP2 in a quadruple-zeta one, in the DFT code, 2 runs (3 to 6 atoms): 3 to 5 s each on 4 vCPUs (AMD EPYC).", "search for the saddle point, with the learned potential OrbMol-v2 (21 atoms): 323 s on 4 vCPUs (AMD EPYC).", "PBE0-D3(BJ) saddle search and vibrations, in the DFT code (21 atoms): 52 s on 8 vCPUs (AMD EPYC)."]}